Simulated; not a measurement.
{"formula": "CaMgSi2O6", "space_group": "C2/c", "property": "relaxed structure and ground state", "method": {"name": "PBE+D3", "program": "dft", "in_general": "The crystal is relaxed with density functional theory in a plane-wave PAW code, using PBE+D3, with spin. That is PBE, a GGA functional, with the D3(BJ) correction for dispersion forces. DFT starts from a learned potential's guess (PET-MAD or PET-OMat) where that lies near the starting structure, and from the starting structure too where the guess goes far. A few collinear magnetic orders are tried wherever a moment survives, and the relaxation keeps the starting symmetry unless such an order lowers it. All this is at 0 K, for perfectly ordered crystals, without zero-point energy, spin–orbit coupling or a Hubbard U."}, "values": {"volume_Å3_per_atom": 11.06, "density_g_per_cm3": 3.25, "formation_energy_eV_per_atom": -3.006, "band_gap_eV": 5.17, "least_direct_gap_eV": 5.17, "magnetic_order": "none"}, "structure": {"cell": {"a": 9.784, "b": 8.915, "c": 5.271, "beta": 105.84}, "sites": [["Ca", "4e", 0, 0.1983, 0.25], ["Mg", "4e", 0, 0.5914, 0.25], ["Si", "8f", 0.2137, 0.0942, 0.7696], ["O", "8f", 0.1151, 0.4115, 0.1424], ["O", "8f", 0.1381, 0.2515, 0.677], ["O", "8f", 0.1485, 0.0194, 0.0052]], "relaxed_in": "PBE+D3", "starting_structure": "a measured one from the Crystallography Open Database", "before_relaxation": {"space_group": "C2/c", "cell": {"a": 9.74, "b": 8.917, "c": 5.25, "beta": 105.87}, "sites": [["Ca", "4e", 0, 0.1985, 0.25], ["Mg", "4e", 0, 0.5919, 0.25], ["Si", "8f", 0.2138, 0.0932, 0.7706], ["O", "8f", 0.1155, 0.4131, 0.1419], ["O", "8f", 0.1391, 0.2502, 0.6822], ["O", "8f", 0.1493, 0.0174, 0.0046]]}}, "measured": ["Measured at an unlisted temperature: a = 9.740 Å, b = 8.917 Å, c = 5.250 Å and β = 105.87° (Thompson and Downs, American Mineralogist, 2007; COD 1000007). The relaxed volume is 0.8% larger. In the measured cell, the relaxed fractional coordinates put every atom within 0.03 Å of its measured place."], "notes_on_the_results": {"notes": ["Relaxed CaMgSi₂O₆: space group C2/c, 20 atoms in the primitive cell, 11.06 Å³ per atom, 3.25 g/cm³", "Neighbours: Ca has 8 O at 2.34 to 2.71 Å. Mg has 6 O (2 at 2.05, 2 at 2.07 and 2 at 2.12 Å) [MgO₆ octahedron, angles 82 to 94°]. Si has 4 O at 1.60 to 1.70 Å [SiO₄ tetrahedron, angles 104 to 118°]. O1 has 1 Si at 1.61 Å, 2 Mg at 2.07 and 2.12 Å and 1 Ca at 2.36 Å. O2 has 1 Si at 1.60 Å, 1 Mg at 2.05 Å and 1 Ca at 2.34 Å. O3 has 2 Si at 1.68 and 1.70 Å (135° apart) and 2 Ca at 2.57 and 2.71 Å. The shortest Mg–Mg distance is 3.10 Å, Ca–Si 3.10 Å, Si–Si 3.13 Å, Mg–Si 3.22 Å and Ca–Mg 3.23 Å.", "Formation energy: −3.006 eV per atom, from fcc Ca (space group Fm-3m), hcp Mg (space group P6_3/mmc), Si (space group Fd-3m) and O₂ molecules.", "Magnetism: no moments survive from a start with parallel spins.", "Band gap (PBE+D3): 5.17 eV, direct, at Γ."]}, "run_times": {"this_calculation": ["PBE+D3 single point, 2 runs (20 atoms): 9 s (168 k-points) and 19 s (45 k-points, spin-polarised) on 4 vCPUs (AMD EPYC).", "PBE+D3 relaxation (20 atoms, 45 k-points, 9 steps): 64 s on 4 vCPUs (AMD EPYC).", "PBE+D3 single point with band energies (20 atoms, 45 k-points, bands at 105 k-points): 4 s on 16 vCPUs (AMD EPYC).", "PBE+D3 single point with band energies (20 atoms, 45 k-points, bands at 6 k-points): 9 s on 4 vCPUs (Intel Xeon).", "s-dftd3, D3 dispersion energies at several volumes (20 atoms): 1 s on 4 vCPUs (AMD EPYC).", "Together these used 7.9 vCPU-minutes."]}}